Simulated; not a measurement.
{"formula": "BaSiF6", "space_group": "R-3m", "property": "point defect", "of": {"defect": "interstitial F"}, "method": {"name": "r²SCAN supercell at one k-point, searched from several starting structures in PBEsol, relaxed in VASP, given its energies by single points in our DFT code, corrected for its size, and set against HSE06's band edges", "program": "VASP 6.6.1 for the supercells' structures, with our DFT code for their energies, our DFT code for the band edges and the permittivity, and pydefect 0.10.1 for the correction", "known_error": "This sort of defect wasn't checked systematically, but donors' levels deeper than 0.1 eV were 0.4 eV from measured ones on average, and anion vacancies' 0.6 eV; formation energies were 0.5 eV off for Schottky and Frenkel pairs, nearly all in halides, and a like calculation of neutral oxygen vacancies was 0.8 eV off. All those tests but the oxygen vacancies' had VASP's energies for the supercells, and not our DFT code's. The cells weren't relaxed again in our DFT code, which would usually change the energies only slightly. A capture's relaxation and emission peak are more sensitive to that."}, "notes": ["Charges from +1 to −1 were calculated, in a supercell of 64 atoms whose images lie 9.5 Å apart. There, at one mean-value k-point, away from Γ, VASP relaxed nine defect structures with PBEsol, and then, with r²SCAN, the best at each charge that the defect held. A relaxation stops, often at its first step in the second functional, once it is predicted to gain under 4 meV more in the first or 8 meV in the second, and that gain is counted. One that runs out of steps may have up to 50 meV left. The size correction (after Kumagai and Oba) uses a static permittivity of 7.1 to 7.4 by axis.", "The remaining notes are on the crystal's structure and ground state.", "The gap of a halide in r²SCAN is typically 25 to 35% too narrow, by our tests."], "caution": "Some of these results are doubtful; see the notes after them.", "values": {"host_band_gap_eV": 10.16, "stable_charges": [1, 0, -1], "transition_levels": [{"charges": "+1/0", "above_valence_band_eV": 1.2, "below_conduction_band_eV": 8.96}, {"charges": "0/-1", "above_valence_band_eV": 3.44, "below_conduction_band_eV": 6.72}], "formation_energy_with_fermi_level_at_valence_band_top_eV": {"+1": 1.34, "0": 2.54, "-1": 5.98}, "formation_energy_with_fermi_level_in_mid_gap_eV": 0.9, "growth_for_these_energies": {"favours_the_defect": "most", "chemical_potentials_from_elements_at_0_K_eV": {"F": -1.09}, "in_equilibrium_with": ["F₂ gas at 1000 K and 1 bar"]}, "opposite_growth": {"chemical_potentials_from_elements_at_0_K_eV": {"F": -4.54}, "in_equilibrium_with": ["elemental Si", "solid BaF₂ from the Materials Project"], "adds_to_formation_energy_eV": 3.45}, "unpaired_electrons": {"+1": 0, "0": 1, "-1": 0}, "capture_of_a_carrier": {"charge_before": 0, "captures": "electron", "zero_phonon_line_eV": 6.72, "relaxation_energy_eV": 2.6, "mean_phonon_energy_meV": 53, "huang_rhys_factor": null, "classical_barrier_to_nonradiative_capture_eV": null, "emission_peak_if_radiative_eV": 4.12, "emission_width_at_300_K_eV": 0.99}}, "structure": {"cell": {"a": 7.199, "c": 6.981}, "sites": [["Ba", "3a", 0, 0, 0], ["Si", "3b", 0, 0, 0.5], ["F", "18h", 0.1099, 0.8901, 0.643]], "relaxed_in": "r²SCAN", "starting_structure": "a measured one from the Crystallography Open Database"}, "ground_state": {"method": "r²SCAN", "program": "our DFT code", "energy_above_hull_meV_per_atom": 0, "magnetic_order": "none"}, "notes_on_the_results": {"notes": ["Aligned by the mean electrostatic potential, HSE06's valence-band top lies 1.15 eV below r²SCAN's, and its conduction-band bottom 0.25 eV above r²SCAN's, whose gap is 8.77 eV with the supercell's settings. Unless it is said below, a deep level stays put while those edges move, so its depth changes by that edge's shift.", "The formation energies and levels are from single points in our DFT code with r²SCAN, at the same k-point, on the structures that VASP relaxed: the perfect cell's and the defect's at charges of +1, 0 and −1. The elements' energies are our DFT code's too, as the chemical potentials are. The structures, the spins, the orbitals that decide which states count and the relaxation that follows a capture are VASP's. So are r²SCAN's own gap and band edges above, and the energy by which the perfect crystal traps a carrier, which therefore compares only roughly with the energies here.", "At a charge of −1, it has 5 F at 2.28 to 2.62 Å and 2 Ba at 2.43 Å, and one F atom has moved 1.1 Å away from it. At a charge of 0, with one unpaired electron and 65% of the atoms' spin on one F, it has 2 F at 1.98 Å. At a charge of +1, it has 2 F at 1.70 Å.", "From its element at 0 K, whatever else that would form, it costs 1.09 eV less.", "At a charge of 0 the defect can capture an electron from the conduction-band bottom, which frees 6.72 eV. The atoms then move, and give 2.60 eV to phonons, so the emission peaks at 4.12 eV. Of that relaxation, 0.65 eV is the correction for the cell's size, mostly for the ions' polarisation beyond it. The motion and its forces are only those within the cell. By the forces that set off that motion, the phonons' mean energy is 53 meV. That makes the band 0.87 eV wide at half its height in the cold, and 0.99 eV at 300 K. The classical barrier to capture and the Huang–Rhys factor are too sensitive to the small forces that were left on the initial structure to be given. Any error in HSE06's gap passes into these energies. Stiff modes rule the phonons' mean energy, and far softer ones may rule the atoms' motion, so a Huang–Rhys factor made from that energy couldn't be trusted. The electron is taken from its band's edge, though by this method it first traps itself in this crystal, by 0.97 eV, which would lower the zero-phonon line by as much. In our tests in GaN, this method's emission peaks were 0.15 to 0.9 eV too low.", "F₂ is taken as no richer than at 1000 K and 1 bar, and all else is at 0 K. With the Fermi level less than 4.18 eV below the conduction-band bottom its energy is below zero, so it would form until it had pushed the Fermi level back.", "By this method, the last hole at a charge of +1 is bound hardly more deeply, if at all, than one that traps itself in the perfect crystal, which gains 1.35 eV with its self-interaction avoided. So it may belong or pass to the host, and that charge may not be stable. Each charge's spin was chosen at a k-point that splits degenerate levels, and in PBEsol unless another came close there, so a higher one may be the true one. Only its likeliest places were calculated, so a lower one may have been missed. Only the nearest neighbours are listed, so longer bonds may be left out. HSE06 often makes so wide a gap too narrow, by a few tenths of an eV or, in the widest, by over 2 eV, so levels may lie further from one edge or both than is given, and one just inside the true gap may be missed. The edges' error also passes into the formation energies of charged states, and of those with a shallow or localised carrier."]}, "run_times": {"this_property": ["Our DFT code, r²SCAN single point, 5 runs: from 5 s (8 atoms, 100 k-points) to 59 s (65 atoms, 1 k-point, spin-polarised) on 4 vCPUs, summing to 2.5 min.", "Our DFT code, HSE06 single point (8 atoms, 54 k-points): 10 s on 16 vCPUs (AMD EPYC).", "Our DFT code, r²SCAN single point with band energies (8 atoms, 160 k-points, bands at 4 k-points): 6 s on 4 vCPUs (AMD EPYC).", "Our DFT code, r²SCAN DFPT Γ-point phonons, permittivity and Born charges with their ground state (8 atoms, 100 k-points, further k-points of its own for the field's response): 11 s on 16 vCPUs (AMD EPYC).", "pydefect, finite-size charge corrections, 11 runs: 2 s each on 4 vCPUs (AMD EPYC), summing to 22 s.", "Its runs, timed or not, include those on the perfect crystal, and any on an element, but not those behind its hull of competing phases."]}}